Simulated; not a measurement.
{"formula": "Cu2Al2Se3S", "space_group": "C2", "property": "effective masses", "method": {"name": "r²SCAN without spin–orbit coupling or phonons, as the bare bands' conductivity masses, averaged over each edge's carriers at 300 K", "program": "The DFT code and BoltzTraP2 26.3.1", "known_error": "In our tests against HSE06 with spin–orbit coupling, r²SCAN's mean masses were 8% off for the electrons of 12 semiconductors and 13% off for the holes of nine, which were mostly too light."}, "notes": ["A carrier's mass is the harmonic mean over directions.", "The distance to the next band is the least at one k-point, among the states within 0.1 eV of the edge.", "The remaining notes are on the crystal's structure and ground state.", "r²SCAN puts Cu's and Ag's filled d levels too high, so such a compound's gap is typically 0.6 to 1.1 eV too narrow, and can close."], "values": {"electron_mass_mₑ": 0.19, "electron_masses_by_direction_mₑ": {"at 7° from the normal to the bc plane": 0.18, "at 7° from c": 0.19, "along b": 0.2}, "electron_density_of_states_mass_mₑ": 0.18, "effective_density_of_conduction_states_at_300_K_per_cm3": 2e+18, "conduction_bottom_at": "Γ", "distance_to_the_next_conduction_band_eV": 0.39, "hole_mass_mₑ": 0.92, "hole_masses_by_direction_mₑ": {"at 26° from the normal to the ab plane": 0.47, "along b": 1.3, "at 26° from a": 2.7}, "hole_density_of_states_mass_mₑ": 1.1, "effective_density_of_valence_states_at_300_K_per_cm3": 2.8e+19, "valence_top_at": "Γ", "distance_to_the_next_valence_band_eV": 0.1}, "structure": {"cell": {"a": 12.183, "b": 5.519, "c": 5.516, "beta": 116.53}, "sites": [["Cu", "4c", 0.1179, 0, 0.8518], ["Al", "4c", 0.1226, 0.4793, 0.3786], ["Se", "2a", 0, 0.7332, 0], ["Se", "4c", 0.2502, 0.734, 0.7502], ["S", "2b", 0, 0.2471, 0.5]], "relaxed_in": "r²SCAN", "starting_structure": "a calculated one from the Open Quantum Materials Database"}, "ground_state": {"method": "r²SCAN", "program": "dft", "energy_above_hull_meV_per_atom": 4, "magnetic_order": "none"}, "run_times": {"this_property": ["r²SCAN single point with band energies (8 atoms, 60 k-points, bands at 95 k-points): 13 s on 4 vCPUs (AMD EPYC).", "r²SCAN single point with band energies, 4 runs (8 atoms, 60 k-points): from 15 s (bands at 283 k-points) to 26 s (bands at 320 k-points) on 16 vCPUs, summing to 78 s.", "BoltzTraP2, band interpolation and Boltzmann transport (8 atoms, 5 bands, 621 irreducible k-points): 9 s on 4 vCPUs (AMD EPYC).", "Together these used 22 vCPU-minutes."]}}